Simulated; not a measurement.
{"formula": "ZnSb2O4", "space_group": "P4_2/mbc", "property": "pair of antisites", "of": {"defect": "Sb and Zn on each other's sites", "ends_as": "another defect, in which an exchanged atom lies far from the site that it was given", "charge": 0}, "method": {"name": "r²SCAN supercell, relaxed in a fixed cell", "program": "dft", "known_error": "It wasn't checked against measurement; in our tests larger cells changed it by up to 0.52 eV, and may change it by more where the two atoms aren't neighbours or leave their sites."}, "notes": ["Two nearby atoms of unlike elements, from among Sb and Zn, were exchanged in a supercell of 84 atoms that repeats every 10.4 Å, and all atoms were relaxed in the fixed cell.", "Only the neutral defect was calculated, though in a crystal with a gap a charged one may cost less.", "The values leave out spin–orbit coupling.", "The remaining notes are on the crystal's structure and ground state.", "The gap in r²SCAN is typically 20 to 30% too narrow, by our tests."], "caution": "The crystal's structure or ground state is in some doubt; see the notes after the results.", "structure": {"cell": {"a": 8.559, "c": 5.949}, "sites": [["Zn", "4d", 0, 0.5, 0.25], ["Sb", "8h", 0.1633, 0.1782, 0], ["O", "8g", 0.1806, 0.6806, 0.25], ["O", "8h", 0.138, 0.4043, 0]], "relaxed_in": "r²SCAN", "starting_structure": "a measured one from the Crystallography Open Database"}, "values": {"energy_to_exchange_two_nearby_atoms_eV": 2.28}, "ground_state": {"method": "r²SCAN", "program": "dft", "energy_above_hull_meV_per_atom": 0, "magnetic_order": "none"}, "notes_on_the_results": {"notes": ["The cheapest pair is Sb–Zn (3.58 Å), whose exchange takes 2.28 eV.", "The exchanged Zn ends 1.0 Å from the site that it was given, so the energy is that of what the swap turns into, and not of a plain pair of antisites. The distances that shorten by 0.4 Å or more, to under 3.6 Å, are 1 O–Sb from 2.90 to 2.39 Å, 1 Sb–Zn from 3.54 to 3.06 Å, 1 O–Zn from 4.12 to 2.29 Å, 1 Sb–Sb from 4.17 to 3.46 Å, 1 Zn–Zn from 3.58 to 3.04 Å, 1 Sb–Zn from 4.45 to 3.57 Å and 4 more, which may include new bonds. In all, 1 Zn and 2 O move by 0.9 to 1.2 Å.", "The crystal's gap in r²SCAN is 3.03 eV, and the swap leaves 2.0 electrons in it, about 0.4 eV above the valence band. Further filled levels lie up to about 0.1 eV above the valence band.", "A learned potential (PET-OMat) gave DFT its first guesses. It also pushed the atoms around this pair to look for other minima, and the lowest that it reached in that way led DFT to the form that counts. Also relaxed: Sb–Zn (3.58 Å) from its first guess, 0.84 eV higher; Sb–Zn (3.43 Å), 0.97 eV higher.", "The remaining notes are on the crystal's structure and ground state.", "Learned potentials relaxed some other structures of this formula and put them higher, and DFT didn't calculate them, so one may still be lower."]}, "run_times": {"this_property": ["The learned potential PET-OMat, relaxations of a supercell with an antisite pair (84 atoms, 2 defect positions): 2.3 min on 16 vCPUs (AMD EPYC).", "r²SCAN relaxation in a fixed cell, 4 runs (84 atoms, 9 k-points): from 50 s (6 steps) to 1.7 min (10 steps) on 16 vCPUs (AMD EPYC), summing to 5.3 min.", "r²SCAN single point, 7 runs (84 atoms): from 48 s (16 k-points) to 64 s (9 k-points, spin-polarised) on 16 vCPUs (AMD EPYC), summing to 6.7 min.", "r²SCAN single point, 2 runs (28 atoms): 18 s (27 k-points) and 29 s (48 k-points) on 4 vCPUs (AMD EPYC).", "Together these used 3.9 vCPU-hours.", "Its runs, timed or not, include those on the perfect crystal."]}}